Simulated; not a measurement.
{"formula": "LaNiTeO6", "space_group": "C2", "property": "electric field gradients and quadrupole couplings", "method": {"name": "r²SCAN+U (U = 2.4 eV on Ni)", "program": "our DFT code", "known_error": "In our tests on 74 crystals, none a known magnet or with a U, 83 quadrupole couplings lay typically 10% from the measured ones, but small ones can be far off, and in four salts with nearly degenerate d orbitals Fe's Mössbauer splittings were mostly 1.6 to 3 times too large."}, "notes": ["The gradients are for atoms at rest. Vzz is the tensor's principal value of largest size. A coupling is the size of eQVzz/h, for the isotope's tabulated quadrupole moment Q (Stone, IAEA, INDC(NDS)-0833, 2021). A site's number counts its element's sites in the structure's order.", "Spin–orbit coupling is left out, which can move the gradients at and beside Te. In our tests it moved some heavy elements' by next to nothing, and Bi's in Bi₂Se₃ by over half.", "The gradient at Ni is less sure than the known error says. In our repeats of gradients over 0.3 × 10²¹ V/m² that passed our other checks, our DFT code's and VASP's sizes differed by over a quarter at 17 of 48 sites of Ni and 12 of 44 of Ir, against 4% of all others.", "The gradients are those of the magnetic state, whose order, uneven filling of the orbitals or slight distortion can give a site a gradient or an asymmetry that the structure's symmetry forbids. Where it makes a site's atoms differ, the largest is given. An NQR line leaves out the hyperfine field of that order, which would split it.", "The remaining notes are on the crystal's structure and ground state.", "In our tests on oxides, the gap in r²SCAN with a U missed measured ones by 0.5 eV on average, and was about as often too wide as too narrow.", "r²SCAN+U can choose the wrong magnetic order, or give one to a crystal that really has none."], "caution": "The crystal's structure or ground state is in some doubt; see the notes after the results.", "values": {"sites": {"La": {"Vzz_1e21_V_per_m2": -13.5, "asymmetry": 0.21, "Vzz_axis": "at 50° to its shortest bond (to O)", "isotope": "139La", "quadrupole_coupling_size_MHz": 67.0, "highest_NQR_line_MHz": 14.3}, "Ni": {"Vzz_1e21_V_per_m2": -6.49, "asymmetry": 0.09, "isotope": "61Ni", "quadrupole_coupling_size_MHz": 25.4, "highest_NQR_line_MHz": 12.7}, "Te": {"Vzz_1e21_V_per_m2": 4.7, "asymmetry": 0.3}, "O1": {"Vzz_1e21_V_per_m2": -10.4, "asymmetry": 0.63, "isotope": "17O", "quadrupole_coupling_size_MHz": 6.44, "highest_NQR_line_MHz": 1.81}, "O2": {"Vzz_1e21_V_per_m2": 10.1, "asymmetry": 0.39, "isotope": "17O", "quadrupole_coupling_size_MHz": 6.27, "highest_NQR_line_MHz": 1.83}, "O3": {"Vzz_1e21_V_per_m2": -10.6, "asymmetry": 0.77, "isotope": "17O", "quadrupole_coupling_size_MHz": 6.55, "highest_NQR_line_MHz": 1.8}}}, "structure": {"cell": {"a": 5.211, "b": 8.67, "c": 5.25, "beta": 91.53}, "sites": [["La", "2a", 0, 0, 0], ["Ni", "2b", 0, 0.6725, 0.5], ["Te", "2b", 0, 0.336, 0.5], ["O", "4c", 0.1257, 0.509, 0.7034], ["O", "4c", 0.1738, 0.1968, 0.7231], ["O", "4c", 0.1887, 0.8226, 0.6947]], "relaxed_in": "r²SCAN+U (U = 2.4 eV on Ni)", "starting_structure": "a calculated one from the Alexandria database"}, "ground_state": {"method": "r²SCAN+U", "program": "our DFT code", "energy_above_hull_meV_per_atom": 0, "magnetic_order": "ferromagnetic", "kind_of_order_is_decided_in_this_method": false}, "notes_on_the_results": {"notes": ["The remaining notes are on the crystal's structure and ground state.", "The magnetic order is undecided, since the lowest states are too close to rank with confidence.", "The gap depends on the order: in r²SCAN+U and on the same k-points, another state, with opposed spins and no net moment, has a gap that is 0.11 eV wider.", "The electrons with a U may settle in several states, and this is the lowest that a search found in this cell."]}, "run_times": {"this_property": ["Our DFT code, r²SCAN+U single point with electric field gradients (9 atoms, 384 k-points, spin-polarised): 34 s on 16 vCPUs (AMD EPYC)."]}}